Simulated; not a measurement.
{"formula": "NiPt6Ga2", "space_group": "C2/m", "property": "Bader charges", "method": {"name": "r²SCAN, with Bader's analysis of the density", "program": "our DFT code", "known_error": "In our tests on over 100 crystals, our DFT code's and VASP's mean charges of an element differed by 0.01 e in the median, and by about 0.3 e at most, in perchlorates, where our DFT code's match a calculation with all the electrons."}, "notes": ["Sites are numbered by element in the order of the structure's list, and are given only where an element's atoms differ by 0.05 e or more.", "A Bader charge is not an oxidation state: in a salt it's usually smaller, and in an alloy it also counts how the atoms share the space.", "Our own script averages the atoms' charges, and gives any maximum of the density on a bond between two like atoms of a non-metal or metalloid to those atoms.", "Electrons between the atoms, as in an electride, count as an atom's unless the density has a maximum there.", "The values leave out spin–orbit coupling.", "The remaining notes are on the crystal's structure and ground state.", "r²SCAN can give a metal moments that are too large, or that the real one lacks, and can choose the wrong order."], "values": {"mean_charges_e": {"Ni": 0.46, "Pt": -0.39, "Ga": 0.94}, "charges_of_unlike_sites_e": {"Pt1": -0.39, "Pt2": -0.31, "Pt3": -0.48}, "mean_basin_volumes_Å3": {"Ni": 10.2, "Pt": 16.8, "Ga": 10.3}}, "structure": {"cell": {"a": 8.532, "b": 4.015, "c": 8.064, "beta": 107.43}, "sites": [["Ni", "2a", 0, 0, 0], ["Pt", "4i", 0.0031, 0, 0.6818], ["Pt", "4i", 0.3331, 0, 0.4395], ["Pt", "4i", 0.348, 0, 0.0885], ["Ga", "4i", 0.3284, 0, 0.7663]], "relaxed_in": "r²SCAN", "starting_structure": "a calculated one from the Alexandria database"}, "ground_state": {"method": "r²SCAN", "program": "our DFT code", "energy_above_hull_meV_per_atom": 66, "magnetic_order": "antiferromagnetic"}, "run_times": {"this_property": ["Our DFT code, r²SCAN single point with Bader charges (18 atoms, 392 k-points, spin-polarised): 1.9 min on 16 vCPUs (Intel Xeon)."]}}